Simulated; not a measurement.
{"formula": "Na2UTiN4", "space_group": "P2/m", "property": "electric field gradients and quadrupole couplings", "method": {"name": "r²SCAN", "program": "dft", "known_error": "In our tests on 74 crystals, 83 quadrupole couplings of various elements lay typically 10% from the measured ones, and within 25% four times in five, though small ones can be far off."}, "notes": ["The gradients are for atoms at rest. Vzz is the tensor's principal value of largest size. A coupling is the size of eQVzz/h, for the isotope's tabulated quadrupole moment Q (Stone, IAEA, INDC(NDS)-0833, 2021). A site's number counts its element's sites in the structure's order.", "Spin–orbit coupling is left out, which can move the gradients at and beside U. In our tests it moved some heavy elements' by next to nothing, and Bi's in Bi₂Se₃ by over half.", "The remaining notes are on the crystal's structure and ground state.", "In our tests against measurement, r²SCAN bound U₂N₃ too strongly, by 0.12 to 0.15 eV per atom, though it had UN's formation energy right.", "With spin–orbit coupling a gap in r²SCAN is usually too narrow, so it needn't be nearer the real one than the gap without."], "values": {"sites": {"Na1": {"Vzz_1e21_V_per_m2": -0.88, "asymmetry": 0.08, "Vzz_axis": "at 38° to its shortest bond (to N)", "isotope": "23Na", "quadrupole_coupling_size_MHz": 2.2, "highest_NQR_line_MHz": 1.1}, "Na2": {"Vzz_1e21_V_per_m2": -1.08, "asymmetry": 0.08, "Vzz_axis": "at 33° to its shortest bond (to N)", "isotope": "23Na", "quadrupole_coupling_size_MHz": 2.72, "highest_NQR_line_MHz": 1.36}, "U": {"Vzz_1e21_V_per_m2": null}, "Ti": {"Vzz_1e21_V_per_m2": -7.03, "asymmetry": 0.56, "isotope": "49Ti", "quadrupole_coupling_size_MHz": 42.0, "highest_NQR_line_MHz": 8.7}, "N1": {"Vzz_1e21_V_per_m2": 1.57, "asymmetry": 0.11, "isotope": "14N", "quadrupole_coupling_size_MHz": 0.776, "highest_NQR_line_MHz": 0.604}, "N2": {"Vzz_1e21_V_per_m2": -1.18, "asymmetry": 0.05, "isotope": "14N", "quadrupole_coupling_size_MHz": 0.583, "highest_NQR_line_MHz": 0.445}}}, "structure": {"cell": {"a": 5.509, "b": 3.35, "c": 5.852, "beta": 107.17}, "sites": [["Na", "1a", 0, 0, 0], ["Na", "1e", 0.5, 0.5, 0], ["U", "1f", 0, 0.5, 0.5], ["Ti", "1g", 0.5, 0, 0.5], ["N", "2m", 0.2402, 0, 0.6892], ["N", "2n", 0.2713, 0.5, 0.3152]], "relaxed_in": "r²SCAN", "starting_structure": "a calculated one from the Alexandria database"}, "ground_state": {"method": "r²SCAN", "program": "dft", "energy_above_hull_meV_per_atom": 11, "magnetic_order": "none"}, "notes_on_the_results": {"notes": ["In 10²¹ V/m², Vzz comes out as +66.4 (asymmetry 0.28) at U. That isn't given as a value, since the f shell may be partly filled, and this calculation can't be relied on for which of its orbitals are filled.", "The remaining notes are on the crystal's structure and ground state.", "At its size, the gap in r²SCAN is typically 20 to 40% too narrow, by our tests, and can be under half the real one."]}, "run_times": {"this_property": ["r²SCAN single point with electric field gradients (8 atoms, 378 k-points): 35 s on 4 vCPUs (Intel Xeon)."]}}